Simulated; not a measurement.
{"what": "The passage of one Al atom through monolayer 1T-HfSe₂ with two Se vacancies, one in each face and as close as they can be.", "series": ["Metals through monolayer 1T-HfSe₂ with two Se vacancies, one in each face and as close as they can be (the metal changes)", "Al through openings in monolayer 1T-HfSe₂ (the opening changes)", "Al through sheets with two chalcogen vacancies, one in each face and as close as they can be (the sheet changes)"], "method": "Plane-wave PAW DFT in our DFT code, with a smooth cutoff about 450 eV, Gaussian smearing of 0.01 eV, a dipole correction and a search for lower electronic states at each minimum and top. Structures, and every value that names no other method, are from r²SCAN+rVV10 on Γ alone, at its own lattice constant. The values of HSE06+rVV10, rev-vdW-DF2, RPBE are single points at those structures, and not their own minima or saddles. HSE06's rVV10 has our DFT code's own fitted damping. RPBE has no dispersion. Each value under energies includes the change that r²SCAN+rVV10 gave on a Γ-centred 3×3 k-mesh. The periodic cell is neutral, with one guest, and the sheet free-standing, with no substrate, metal film or field. Energies are static, with no zero-point or thermal terms, and with collinear spin and no spin–orbit coupling.", "search": "The learned potential PET-MAD-S 1.6 proposed the structures: it dropped the atom on up to ten spots of each face (or of one, where they're alike) and put it at 16 random places in the sheet, all within 3.5 Å of the defect's middle, and relaxed 4 ways through, of which 2 had their minima relaxed in DFT. The minima and tops given here were then relaxed in r²SCAN+rVV10, with every atom free and the cell fixed, the tops by a climbing elastic band. The atom was also dropped into the widest channel in r²SCAN+rVV10 itself. The path is the lowest over all those hops, which may be joined through copies by symmetry. Hops that looked far lower than the highest weren't climbed. No path was tried on which the atom stays behind in place of one of the sheet's, so a lower route may exist.", "lab_check": "The barriers are unchecked, as we found no measured one for a metal's passage through a known opening. Against related measurements, mostly on supported sheets or bulk crystals, r²SCAN+rVV10 missed two of our marks. Taking a top under the free atom's energy plus 0.3 eV as passable, it gave 4 of 5 reported outcomes (3 of them inferred with DFT's help), but not the only one that was blocked, Au at bilayer silica. For K on graphene it gave a binding 46% (0.46 eV) stronger, and a height just over 7% lower, than those on graphite, against marks of 25% and 7%. It met our marks on 6 bond lengths in graphene's holes (1.2% off on average; 4 are EXAFS fits of N-doped carbon powders) and on adatoms' sites and magnetism (5 of 6 right, but not Co's site).", "known_errors": "The search can miss a lower path or minimum. A second one, with other random starts and twice the effort, moved 5 of 58 random cases' barriers by over 0.1 eV: one down by 0.4 eV (53%), and four up by 8 to 14%. Another learned potential led DFT to a barrier over 0.1 eV lower in 2 of 27 (by 4 to 5%), and to such a deeper minimum in 1 of 28 (by 7% of its binding). Cells about twice as large moved 10 barriers by 0.05 eV on average (1.5% of their mean, but 45% of the smallest), and their binding energies by up to 7%, though the cases that depend most on the k-mesh weren't among them. In 4 cases VASP, on the same structures, differed by up to 0.02 eV in the barrier (at most 8%) and up to 0.13 eV in the binding energy (29% of that one).", "definitions": "A minimum counts if the guest has pulled none of the sheet's atoms from its place and lies within 4.3 Å of the defect's axis, or else only where no other was found. A landing is the lowest such one that an atom dropped from that side relaxed into, which can lie within the sheet, or at which the proposed paths stopped at over 2.1 Å from the middle on that side, if the way from there has the same top. A barrier is the path's top over that landing, so it leaves out the energy to get away again afterwards. The binding energy is the free atom's and the empty sheet's, less that of the deepest minimum that counts, which needn't lie on the path. A height is over the sheet's middle plane, as that lies about the atom. The solid metal is fcc Al.", "empty_sheet": {"cell": "Hf16Se30", "unstrained_lattice_constant_A": 3.755, "faces_are_alike": true, "widest_straight_channel_radius_to_the_nuclei_A": 2.28, "cell_moment_muB": {"r²SCAN+rVV10": 2.0, "HSE06+rVV10": 2.0, "rev-vdW-DF2": 2.0, "RPBE": 2.0}, "about_the_moments": "On the finer k-mesh r²SCAN+rVV10 gives the cell 1.78 μB, so these moments, and the splitting of any levels, come partly from the coarser one.", "highest_filled_and_lowest_empty_level_from_the_upper_vacuum_eV": {"r²SCAN+rVV10": [-4.89, -4.8], "HSE06+rVV10": [-4.94, -4.68]}, "about": "This is the lowest form that was found from starts near the plain cut. One whose atoms have hopped to other sites could be lower.", "largest_move_as_the_opening_relaxed_A": 0.4}, "free_atom_moment_muB": {"r²SCAN+rVV10": 1.0, "HSE06+rVV10": 1.0, "rev-vdW-DF2": 1.0, "RPBE": 1.0}, "energies": {"barrier_from_above_eV": {"r²SCAN+rVV10": 0.56, "HSE06+rVV10": 0.56, "rev-vdW-DF2": 0.52, "RPBE": 0.75}, "binding_energy_eV": {"r²SCAN+rVV10": 3.03, "HSE06+rVV10": 3.07, "rev-vdW-DF2": 2.77, "RPBE": 2.46}, "top_over_the_free_atom_eV": {"r²SCAN+rVV10": -2.47, "HSE06+rVV10": -2.51, "rev-vdW-DF2": -2.25, "RPBE": -1.71}, "deepest_minimum_over_the_solid_metal_eV": {"r²SCAN+rVV10": 0.71}, "top_over_the_solid_metal_eV": {"r²SCAN+rVV10": 1.27}, "deepest_minimum_over_an_adatom_on_the_perfect_sheet_eV": {"r²SCAN+rVV10": -0.76, "HSE06+rVV10": -0.74, "rev-vdW-DF2": -0.39, "RPBE": -0.48}, "top_over_an_adatom_on_the_perfect_sheet_eV": {"r²SCAN+rVV10": -0.2, "HSE06+rVV10": -0.19, "rev-vdW-DF2": 0.13, "RPBE": 0.27}}, "agreement": {"barrier_from_above": "The 4 functionals span 0.23 eV (41% of r²SCAN+rVV10's value), and agree on the sign.", "binding_energy": "The 4 functionals span 0.61 eV (20% of r²SCAN+rVV10's value), and agree on the sign.", "top_over_the_free_atom": "The 4 functionals span 0.80 eV (32% of r²SCAN+rVV10's value), and agree on the sign."}, "rates": {"about": "log₁₀ of the passages a second of an atom at the upper landing, by Arrhenius's law with an assumed, and not calculated, attempt frequency of 10¹³ per second. It leaves out getting away on the far side, and the atom's leaving by easier ways.", "at_100_C": {"r²SCAN+rVV10": 5.4, "HSE06+rVV10": 5.4, "rev-vdW-DF2": 6.0, "RPBE": 2.9, "spread_in_decades": 3.1}, "at_400_C": {"r²SCAN+rVV10": 8.8, "HSE06+rVV10": 8.8, "rev-vdW-DF2": 9.1, "RPBE": 7.4, "spread_in_decades": 1.7}}, "landing_from_above": {"height_A": 1.58, "nearest_neighbours_A": {"Se": [2.5, 2.5], "Hf": [2.75, 2.75]}, "guest_hirshfeld_moment_muB": 0.03, "guest_bader_charge_e": 0.41, "largest_move_of_a_sheet_atom_A": 0.28, "cell_moment_muB": {"r²SCAN+rVV10": 3.0, "HSE06+rVV10": 3.0, "rev-vdW-DF2": 3.0, "RPBE": 3.0}, "about_the_moments": "On the finer k-mesh r²SCAN+rVV10 gives the cell 0.78 μB, so these moments, and the splitting of any levels, come partly from the coarser one.", "highest_filled_and_lowest_empty_level_from_the_upper_vacuum_eV": {"r²SCAN+rVV10": [-4.89, -4.74], "HSE06+rVV10": [-4.94, -4.62]}}, "top_of_the_path": {"height_A": 0.04, "nearest_neighbours_A": {"Hf": [2.65, 2.65, 2.82]}, "guest_hirshfeld_moment_muB": 0.16, "guest_bader_charge_e": 0.4, "largest_move_of_a_sheet_atom_A": 0.33, "cell_moment_muB": {"r²SCAN+rVV10": 3.0, "HSE06+rVV10": 3.0, "rev-vdW-DF2": 3.0, "RPBE": 3.0}, "about_the_moments": "On the finer k-mesh r²SCAN+rVV10 gives the cell 0.11 μB, so these moments, and the splitting of any levels, come partly from the coarser one.", "highest_filled_and_lowest_empty_level_from_the_upper_vacuum_eV": {"r²SCAN+rVV10": [-5.06, -4.86], "HSE06+rVV10": [-5.14, -4.76]}, "energy_of_bending_the_sheet_alone_eV": 0.5}, "path": {"about": "From above to below, in r²SCAN+rVV10, without the finer mesh. Energies count from the landing from above, and the images' include the smearing's entropy.", "steps": [{"minimum_eV": 0.0, "height_A": 1.58, "nearest_neighbours_A": {"Se": [2.5, 2.5], "Hf": [2.75, 2.75]}}, {"hop": "climbed", "top_eV": 0.55, "images_height_A": [1.58, 1.25, 0.64, 0.04, -0.69, -1.12, -1.39, -1.58], "images_eV": [0.0, 0.11, 0.44, 0.55, 0.52, 0.43, 0.19, 0.0], "images_cell_moment_muB": [3.0, 3.0, 3.0, 3.0, 3.0, 3.0, 3.0, 3.0]}, {"minimum_eV": 0.0, "height_A": -1.58, "nearest_neighbours_A": {"Se": [2.5, 2.5], "Hf": [2.75, 2.75]}}], "crosses_this_far_from_the_axis_A": 0.7}, "structures": {"about": "Cartesian positions in Å, from r²SCAN+rVV10, of the guest and of 24 of the sheet's atoms about its way.", "cell": [[15.019, 0.0, 0.0], [-7.51, 13.007, 0.0], [0.0, 0.0, 17.0]], "empty": ["Hf -1.10 1.91 0.00", "Hf -2.87 4.96 0.00", "Se -0.92 3.84 1.60", "Se -2.86 2.72 -1.60", "Hf 2.87 -4.96 0.00", "Hf 1.10 -1.91 0.00", "Se 2.86 -2.72 1.60", "Se 0.92 -3.84 -1.60", "Hf 3.10 1.79 -0.24", "Se 4.64 0.57 1.47", "Se 2.68 -0.51 -1.49", "Hf 0.95 4.90 -0.06", "Se 2.81 3.73 1.47", "Se 0.90 2.58 -1.49", "Hf 4.72 -1.63 -0.06", "Se -4.85 -2.80 1.69", "Hf -4.72 1.63 0.06", "Se -2.68 0.51 1.49", "Se -4.64 -0.57 -1.47", "Hf -0.95 -4.90 0.06", "Se 0.95 -5.95 1.60", "Hf -3.10 -1.79 0.24", "Se -0.90 -2.58 1.49", "Se -2.81 -3.73 -1.48"], "landing_from_above": ["Al -0.47 -0.27 1.61", "Hf -1.08 1.80 -0.10", "Hf -2.85 4.93 0.00", "Se -0.92 3.76 1.54", "Se -2.90 2.71 -1.60", "Hf 2.85 -4.93 0.00", "Hf 1.02 -1.83 -0.10", "Se 2.80 -2.67 1.54", "Se 0.90 -3.87 -1.60", "Hf 3.04 1.75 -0.19", "Se 4.62 0.55 1.50", "Se 2.69 -0.52 -1.54", "Hf 0.94 4.92 -0.06", "Se 2.78 3.72 1.50", "Se 0.90 2.59 -1.54", "Hf 4.73 -1.64 -0.06", "Se -4.73 -2.73 1.63", "Hf -4.72 1.63 0.05", "Se -2.83 0.55 1.73", "Se -4.60 -0.54 -1.52", "Hf -0.95 -4.91 0.05", "Se 0.96 -5.94 1.60", "Hf -2.92 -1.68 0.13", "Se -0.93 -2.72 1.72", "Se -2.76 -3.71 -1.52"], "top_of_the_path": ["Al -0.65 -0.37 -0.01", "Hf -1.21 2.22 -0.04", "Hf -2.89 5.02 0.03", "Se -0.94 4.00 1.70", "Se -3.01 2.86 -1.68", "Hf 2.90 -5.02 0.03", "Hf 1.31 -2.16 -0.04", "Se 2.99 -2.81 1.70", "Se 0.97 -4.04 -1.68", "Hf 3.01 1.74 -0.16", "Se 4.61 0.55 1.54", "Se 2.74 -0.56 -1.47", "Hf 0.96 4.95 0.02", "Se 2.78 3.71 1.54", "Se 0.89 2.65 -1.46", "Hf 4.77 -1.64 0.02", "Se -4.76 -2.75 1.61", "Hf -4.72 1.64 -0.03", "Se -2.70 0.53 1.41", "Se -4.71 -0.52 -1.62", "Hf -0.94 -4.91 -0.03", "Se 0.92 -5.95 1.59", "Hf -3.09 -1.79 -0.04", "Se -0.89 -2.61 1.41", "Se -2.81 -3.82 -1.62"]}, "run_times": ["relaxation with r²SCAN+rVV10 in our DFT code (3 atoms): 8 s on 8 vCPUs (AMD EPYC).", "starting structures, relaxed by the learned potential PET-MAD-S 1.6 (46 atoms): 51 s on 4 vCPUs (AMD EPYC).", "r²SCAN+rVV10 relaxations in our DFT code, with searches for lower electronic states, 22 runs (46 to 47 atoms): 120 to 1,202 s each on 16 vCPUs (AMD EPYC, Intel Xeon).", "a search for resting places and paths, by the learned potential PET-MAD-S 1.6 (47 atoms): 206 s on 8 vCPUs (AMD EPYC).", "r²SCAN+rVV10 climbing elastic band in our DFT code, with a search for lower electronic states at its top, 2 runs (47 atoms): 1,024 to 1,291 s each on 16 vCPUs (AMD EPYC, Intel Xeon).", "single points in our DFT code, with searches for lower electronic states, by r²SCAN+rVV10, rev-vdW-DF2, RPBE, 4 runs (1 to 47 atoms): 148 to 2,038 s each on 16 vCPUs (AMD EPYC).", "HSE06+rVV10 single point in our DFT code, started from r²SCAN+rVV10's, with searches for lower electronic states, 4 runs (1 to 47 atoms): 21 to 50 s each on one H200.", "single points in our DFT code, with searches for lower electronic states, by r²SCAN+rVV10 (46 atoms): 332 s on 16 vCPUs (AMD EPYC).", "r²SCAN+rVV10 relaxation of the solid metal in our DFT code (1 atoms): 6 s on 8 vCPUs (AMD EPYC)."]}